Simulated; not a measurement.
{"formula": "Sc", "space_group": "P6_3/mmc", "property": "thermal expansion", "method": {"name": "the quasi-harmonic approximation to first order (Grüneisen's relation), by finite displacements in r²SCAN", "program": "The DFT code for the forces and stresses, with our own scripts for the phonons and their sums", "known_error": "In our test of r²SCAN on 24 metals, mostly elements, the mean coefficient near 300 K was typically 10% from the measured one, and nine in ten were within 27%, while along an axis r²SCAN and PBEsol differed by up to 7 × 10⁻⁶/K in seven metals, and by 17 in a layered one."}, "notes": ["The phonons are frozen waves at 4 special wavevectors, in supercells of up to 8 atoms, with the crystal pulled and pushed by up to 0.8%.", "The modes and the stiffness are kept as at 0 K, so above 300 K a real crystal's coefficient usually rises further than these do.", "The full quasi-harmonic approximation, which lets the crystal soften as it swells and here, as a simplification, takes each frequency as a straight line in the strain, is no surer than the first order.", "In our test, a finer set of wavevectors typically moved the Grüneisen parameter of a group of modes by under 0.1, but by up to 0.4, and its mean frequency by up to 6%.", "The listed modes are at the volume of 0 K, and their Grüneisen parameters are for pressure from all sides. A single mode's is less sure than a group's, above all at a low frequency.", "In a metal the axes are much less sure than their mean.", "Left out are defects, melting and other changes of phase, and any anharmonicity beyond the modes' shift with strain.", "The spins are held in their order of 0 K at every temperature, so the change of volume as that order is lost, as in Invar, is left out too, as is their heat capacity.", "In our test the first-order coefficient in plain r²SCAN was 15% too low for Ti, and 11% for Cu.", "Heat's excitation of an ion's low-lying d or f levels isn't calculated, so where such levels are unequally filled the axes can be far off.", "In our test of r²SCAN on magnetic metals, the mean coefficient was 1% too high for Fe, 18% too high for Co, 19% too low for Ni (against values from memory), and 2.4 times the measured one for Cr, which is near its Néel point.", "A mean coefficient is over the directions, and at one temperature unless a range is named. The bulk moduli are Reuss's bound. Those at 0 and 300 K are the static lattice's at those temperatures' volumes, so they have only the softening that comes from swelling. The modes are grouped by frequency, and their Grüneisen parameters are weighted by heat capacity. Those, the thermal pressures and any compliances are at the volume of 0 K with zero-point motion, and the mean coefficient is the thermal pressure over three times the modulus there.", "Wavevectors q are in the reciprocal axes of the conventional cell.", "The remaining notes are on the crystal's structure and ground state.", "r²SCAN can give a metal moments that are too large, or that the real one lacks, and can choose the wrong order."], "values": {"mean_linear_expansion_at_300_K_1e-6_per_K": 9.9, "expansion_by_axis_at_300_K_1e-6_per_K": {"a": 10.8, "b": 10.8, "c": 8.0}, "thermal_pressure_by_axis_at_300_K_MPa_per_K": {"a": 1.8, "b": 1.8, "c": 1.4}, "compliances_at_0_K_per_TPa": {"S11 + S12": 7.22, "S13": -1.4, "S33": 8.97}, "mean_linear_expansion_by_temperature_1e-6_per_K": {"100 K": 6.3, "200 K": 9.1, "300 K": 9.9, "400 K": 10.2, "500 K": 10.4, "700 K": 10.7, "1000 K": 11.0, "1300 K": 11.2}, "mean_linear_expansion_from_300_to_1000_K_1e-6_per_K": 10.6, "fully_quasi_harmonic_expansion_at_300_K_1e-6_per_K": 10.2, "electrons_part_of_expansion_1e-6_per_K": 0.2, "mean_gruneisen_parameter_at_300_K": 1.03, "mean_frequency_by_third_of_the_modes_cm-1": {"lowest": 113, "middle": 172, "highest": 208}, "gruneisen_parameter_by_third_of_the_modes": {"lowest": 0.7, "middle": 1.1, "highest": 1.4}, "part_of_mean_expansion_by_third_of_the_modes_1e-6_per_K": {"lowest": 2.2, "middle": 3.3, "highest": 4.1}, "thermal_pressure_at_300_K_MPa_per_K": 1.7, "zero_point_swelling_percent_of_volume": 0.39, "volume_at_300_K_Å3_per_atom": 25.2, "density_at_300_K_g_per_cm3": 2.96, "static_bulk_modulus_GPa": 57, "bulk_modulus_at_0_K_GPa": 56, "bulk_modulus_at_300_K_GPa": 55, "heat_capacity_at_constant_pressure_at_300_K_J_per_K_mol_atoms": 24.5, "specific_heat_at_300_K_J_per_g_K": 0.545, "electrons_part_of_heat_capacity_J_per_K_mol_atoms": 0.7, "calculated_wavevectors": [{"at": "q = (0, 0, 1/4)", "percent_of_zone": 6.2, "modes_as_cm-1_and_gruneisen_parameter": [[52, 0.7], [52, 0.7], [93, 1.1], [128, 0.6], [128, 0.6], [191, 1.65]]}, {"at": "q = (1/4, 0, 1/4)", "percent_of_zone": 37.5, "modes_as_cm-1_and_gruneisen_parameter": [[102, 0.7], [104, 0.6], [164, 1.3], [167, 0.8], [178, 1.18], [204, 1.44]]}, {"at": "q = (1/2, 0, 1/4)", "percent_of_zone": 18.8, "modes_as_cm-1_and_gruneisen_parameter": [[127, 0.8], [139, 0.7], [170, 0.9], [195, 0.92], [212, 1.7], [222, 1.45]]}, {"at": "q = (1/4, 1/4, 1/4)", "percent_of_zone": 37.5, "modes_as_cm-1_and_gruneisen_parameter": [[118, 0.6], [142, 0.9], [190, 1.04], [191, 1.3], [209, 1.32], [223, 1.43]]}]}, "measured": ["The measured bulk modulus is 56.6 GPa (quoted by Wikipedia).", "The measured heat capacity is 25.5 J/(K·mol of atoms), at 298.15 K (quoted by the CRC Handbook of Chemistry and Physics, 2000).", "The measured linear thermal expansion is 10.2 × 10⁻⁶/K, at room temperature, on a polycrystal (quoted by Wikipedia).", "A measured heat capacity also includes any share of the spins.", "Measured: Grüneisen parameter 1.16 (hcp (α), 298 K).", "Measured: bulk modulus 56.7 GPa (298 K).", "Measured: bulk modulus 56.6 GPa (hexagonal).", "Measured: density 3 g/cm³ (hcp).", "Measured: density 2.99 g/cm³ (hex).", "Measured: density 2.985 g/cm³ (hcp).", "Measured: heat capacity 25.6 J/(mol K), or 25.6 J/(K·mol of atoms) (hcp).", "Measured: heat capacity 25.2 J/(mol K) (273 to 373 K, mean over 0-100 C).", "Measured: linear thermal expansion coefficient 10.2 10⁻⁶/K (α, polycrystal, 298 K).", "Measured: linear thermal expansion coefficient 7.6 10⁻⁶/K (in the basal plane, 295 K, CRC Handbook rare-earth table).", "Measured: linear thermal expansion coefficient 15.3 10⁻⁶/K (α, along c, 298 K).", "Measured: linear thermal expansion coefficient 10.26 10⁻⁶/K (hcp (α), 298 K, average over directions).", "Measured: linear thermal expansion coefficient 7.6 10⁻⁶/K (α, hcp (A3), in the basal plane, 297 K).", "Measured: linear thermal expansion coefficient 15.3 10⁻⁶/K (α, close-packed hexagonal, along c, 297 K).", "Measured: volume 24.81 Å³/atom (diffraction).", "Measured: volume 24.97 Å³/atom (diffraction)."], "structure": {"cell": {"a": 3.287, "c": 5.333}, "sites": [["Sc", "2c", "1/3", "2/3", 0.25]], "relaxed_in": "r²SCAN", "starting_structure": "a measured one from the Crystallography Open Database"}, "ground_state": {"method": "r²SCAN", "program": "dft", "energy_above_hull_meV_per_atom": 0, "magnetic_order": "ferromagnetic"}, "notes_on_the_results": {"notes": ["The wavevectors were chosen by the learned potential PET-OMat, which gives 10.3 × 10⁻⁶/K for the mean coefficient at 300 K, on a structure that the potential relaxed and DFT didn't. In our tests such a set typically missed a denser one's mean coefficient by 1%, and one time in ten by 4%, and an axis by three times as much.", "No mode at these wavevectors has a negative Grüneisen parameter.", "In DFT the crystal has no imaginary mode at the wavevectors that were calculated for these numbers, near the volume that zero-point motion gives it. The electrons are smeared by 0.25 eV, which can hide an instability that comes from states near the Fermi level. The crystal is stable throughout the zone in the learned potential PET-OMat, on a structure that the potential relaxed and DFT didn't.", "A separate calculation of its harmonic spectrum, by frozen waves, found no imaginary mode at its own wavevectors."]}, "run_times": {"this_property": ["The learned potential PET-OMat, relaxation, and quasi-harmonic phonons in supercells (2-atom unit cell): 25 s on 4 vCPUs (AMD EPYC).", "r²SCAN single point, 10 runs (2 atoms, 5,733 k-points, spin-polarised): 30 to 39 s each on 4 vCPUs (AMD EPYC), summing to 5.8 min.", "r²SCAN single point, 24 runs (8 atoms, spin-polarised): from 24 s (168 k-points) to 44 s (160 k-points) on 16 vCPUs, summing to 13 min.", "Together these used 3.9 vCPU-hours."]}}